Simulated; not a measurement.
{"material": "amorphous SiO₂/largely crystalline HfO₂ with an oxide layer of 75% Cs and 25% Pb", "family": "dipole layers between amorphous silica and largely crystalline hafnia", "design": {"dopant": "Cs", "codopant": "Pb", "share": 25}, "added_cations_1e14_per_cm2": {"Cs": 5.44, "Pb": 1.81}, "method": "Learned potentials made this structure. NEP89 quenched the two films, and PET-MAD relaxed them, and then, with every mass set to 25 u, melted the middle of the stack at 5000 K, held it at 3200 K for 4.5 ps, cooled it to 1400 K in 9 ps and then to 100 K, and relaxed it. r²SCAN at 500 eV (PAW, Γ point, dipole correction) then relaxed it for up to 12 steps, towards 0.12 eV/Å. Atoms tagged 0 stayed where the potentials put them, and those tagged 2 moved as one body. The undoped stacks' and crystalline oxides' values were calculated beforehand in the DFT code, with the same PAW files. A threshold shift is the vacuum step of a blank, which is the same stack with a layer of HfO₂, less this stack's.", "check_against_measurements": "This method missed its check: for six elements, differences between mean shifts were 0.32 V off, where 0.25 was allowed and predicting no change gives 0.44. That supports a large change's direction, and not its size. The other quantities are unchecked. No measured shift was compared for Cs. No measured shift was compared for Pb.", "limits": "There is no silicon channel, gate metal or fixed charge, and the layer was put at the interface by hand. The potentials have no explicit long-range electrostatics. PET-MAD's energies favour large dipoles more than r²SCAN's do, so it probably exaggerates differences between layers. The slab's free faces can set its gap. The melt's height is fixed by an assumed volume for each oxide, which the added thickness mostly repeats.", "note": "This is one small glass. Its step scatters from glass to glass by 0.6 to 1.2 V, depending on the layer, so only the mean of many is a prediction. A state's shares are as the DFT code divides it among the atoms, and another division would give other shares.", "zero_of_the_shifts": "The blank only adds HfO₂ to HfO₂, which should shift nothing, yet its vacuum step lies 0.26 ± 0.05 V from that of the stack with no layer, for an unknown cause. So the zero of these shifts is unsure by about that much, and those from the blank were mostly more negative than the measured ones.", "threshold_shift_of_all_cells_V": {"mean": -2.036, "standard_error": 0.105, "cells": 127, "mean_from_the_stack_with_no_layer": -1.767}, "r2SCAN": {"vacuum_step_hafnia_less_silica_eV": -1.669, "slab_gap_eV": 2.864, "highest_filled_state_shares": {"Si": 0.05, "O": 0.94, "Hf": 0.0, "Cs": 0.01, "Pb": 0.0}, "lowest_empty_state_shares": {"Si": 0.01, "O": 0.37, "Hf": 0.13, "Cs": 0.3, "Pb": 0.19}, "threshold_shift_V": 0.402, "largest_force_left_eV_per_angstrom": 0.294, "dopants": {"Cs": {"effective_coordination_number": 4.41, "oxygen_bond_angstrom": 3.0, "share_of_its_oxygens_on_Si": 0.62, "share_of_its_oxygens_on_Hf": 0.38}, "Pb": {"effective_coordination_number": 4.52, "oxygen_bond_angstrom": 2.41, "share_of_its_oxygens_on_Si": 0.1, "share_of_its_oxygens_on_Hf": 0.9}}, "Si_O_Si_bridges": 46, "oxygens_on_one_Si": 4, "O_O_bonds": 0}, "structure_from_the_learned_potentials": {"cell_angstrom": [10.5, 10.5, 30.0], "elements": "Si O Si O O O O O O Si O O Si O O O Si O O O Si O O O Si O O O O O Si O Si Si Si Si Si Si O O O O O Si Si O O O Si O O Si O Si Si O O Si O Si O O O O Si O O O O O Si O O O O Hf O O O O Hf O O Hf O Hf Hf O O O O O Hf O Hf O Hf O Hf Hf Hf O Hf O Hf O Hf O Hf O O Hf O O Hf O Hf O O O O O O Hf Hf Hf Hf O O O O Hf O O O O O O O O O Hf O O Cs Cs Cs O O O O Pb O Cs Cs Pb Cs", "tags": "1101011001111011100000001111101011110001110010010010100110011011100100011222211212221212111121121112121222112221121122111211122112222222111122121111111111111", "positions_angstrom": [[9.334, 3.706, 12.906], [8.291, 2.401, 12.959], [9.562, 9.841, 6.394], [10.178, 7.089, 11.189], [8.583, 8.67, 5.786], [0.041, 2.985, 12.123], [2.255, 1.752, 11.921], [3.155, 3.699, 7.949], [9.185, 4.072, 5.689], [3.25, 5.441, 11.333], [2.583, 0.328, 9.691], [0.207, 9.657, 11.794], [7.632, 8.26, 9.611], [2.905, 9.26, 7.682], [3.429, 8.543, 10.454], [6.033, 3.676, 9.698], [2.496, 9.25, 9.295], [1.441, 1.63, 7.385], [7.373, 2.01, 5.869], [2.531, 6.176, 7.399], [7.741, 3.559, 6.32], [5.068, 5.57, 7.679], [2.299, 7.861, 5.458], [6.284, 1.317, 8.14], [3.323, 1.096, 10.874], [1.261, 2.964, 9.698], [9.041, 9.0, 9.773], [3.965, 2.478, 10.311], [6.99, 0.159, 12.29], [8.574, 0.166, 7.411], [5.855, 9.753, 11.502], [7.752, 3.458, 7.976], [3.592, 8.331, 12.1], [6.967, 2.537, 9.025], [5.132, 3.35, 10.976], [7.32, 1.704, 11.879], [7.122, 0.737, 6.884], [2.515, 6.272, 5.781], [0.587, 4.054, 7.404], [2.951, 9.111, 13.298], [5.947, 2.559, 12.116], [3.36, 5.681, 9.76], [2.121, 0.061, 5.481], [1.067, 1.28, 5.816], [8.723, 6.568, 11.757], [4.037, 5.784, 5.304], [10.129, 0.573, 5.481], [1.059, 8.578, 9.47], [3.575, 5.255, 8.233], [0.416, 9.106, 6.906], [4.617, 4.66, 11.746], [7.108, 8.424, 6.485], [9.614, 4.098, 14.431], [5.492, 5.781, 6.118], [1.964, 9.177, 6.356], [6.443, 9.279, 10.095], [5.271, 8.464, 12.3], [1.657, 3.068, 8.121], [7.347, 8.009, 8.044], [1.397, 3.016, 11.31], [7.649, 6.9, 10.517], [6.373, 9.893, 6.326], [3.199, 6.725, 12.28], [2.053, 4.45, 11.75], [10.399, 8.662, 10.633], [0.985, 2.749, 5.107], [1.237, 5.369, 5.233], [7.738, 1.861, 10.308], [6.233, 7.219, 5.852], [6.572, 4.59, 5.792], [0.334, 4.105, 5.804], [8.322, 7.211, 13.14], [4.161, 3.519, 17.523], [2.38, 8.173, 23.073], [0.617, 3.24, 24.888], [4.129, 7.06, 23.36], [5.875, 5.653, 22.874], [0.589, 1.54, 21.112], [4.122, 1.518, 21.158], [7.633, 0.433, 24.825], [5.845, 0.067, 20.696], [4.125, 3.244, 24.886], [0.624, 0.431, 24.831], [4.123, 1.809, 23.361], [9.146, 4.078, 19.166], [0.629, 7.057, 23.366], [9.357, 5.494, 20.685], [7.621, 3.243, 24.884], [7.645, 4.262, 21.191], [9.722, 6.738, 19.15], [2.379, 9.372, 19.133], [0.398, 3.105, 17.28], [9.372, 4.392, 24.461], [9.21, 1.545, 19.212], [5.923, 5.499, 20.764], [2.368, 0.396, 22.876], [9.413, 0.115, 20.706], [2.356, 6.81, 19.264], [7.613, 2.828, 19.787], [2.371, 4.392, 24.461], [2.354, 0.286, 20.739], [5.873, 2.924, 23.066], [0.69, 8.131, 19.651], [4.122, 5.684, 24.827], [0.619, 1.806, 23.359], [4.135, 8.492, 24.888], [5.474, 5.076, 17.437], [0.61, 6.787, 21.277], [5.874, 4.394, 24.455], [7.629, 8.492, 24.886], [5.88, 8.176, 23.064], [4.039, 8.131, 19.613], [3.908, 4.285, 20.599], [9.372, 5.652, 22.88], [2.36, 5.533, 20.814], [9.777, 9.422, 19.019], [9.382, 9.645, 24.457], [9.383, 8.174, 23.072], [5.418, 6.521, 18.996], [4.058, 9.498, 21.099], [0.808, 4.334, 20.43], [0.634, 8.489, 24.893], [5.501, 9.335, 19.019], [4.256, 2.73, 19.373], [0.38, 2.757, 19.204], [7.624, 1.808, 23.355], [5.882, 9.642, 24.456], [7.589, 6.745, 21.01], [4.696, 6.121, 16.07], [5.876, 0.4, 22.874], [7.62, 5.685, 24.833], [7.629, 7.059, 23.36], [4.126, 0.433, 24.829], [2.37, 2.92, 23.076], [9.378, 0.399, 22.87], [2.365, 5.648, 22.878], [0.685, 9.505, 21.127], [7.637, 9.563, 20.685], [4.179, 6.8, 21.243], [7.256, 4.495, 16.774], [0.623, 5.681, 24.838], [2.38, 9.642, 24.461], [7.625, 1.499, 21.276], [9.371, 2.927, 23.068], [6.424, 5.338, 13.876], [8.134, 1.707, 15.882], [2.371, 4.703, 14.97], [6.024, 4.037, 19.316], [2.362, 1.811, 19.193], [8.764, 4.896, 11.943], [4.58, 0.269, 11.436], [9.474, 4.943, 16.696], [5.955, 1.539, 19.24], [0.33, 8.29, 14.069], [5.238, 8.74, 15.232], [7.734, 8.166, 18.905], [2.241, 0.905, 16.361]]}, "structure_after_r2SCAN": {"cell_angstrom": [10.5, 10.5, 30.0], "elements": "Si O Si O O O O O O Si O O Si O O O Si O O O Si O O O Si O O O O O Si O Si Si Si Si Si Si O O O O O Si Si O O O Si O O Si O Si Si O O Si O Si O O O O Si O O O O O Si O O O O Hf O O O O Hf O O Hf O Hf Hf O O O O O Hf O Hf O Hf O Hf Hf Hf O Hf O Hf O Hf O Hf O O Hf O O Hf O Hf O O O O O O Hf Hf Hf Hf O O O O Hf O O O O O O O O O Hf O O Cs Cs Cs O O O O Pb O Cs Cs Pb Cs", "tags": "1101011001111011100000001111101011110001110010010010100110011011100100011222211212221212111121121112121222112221121122111211122112222222111122121111111111111", "positions_angstrom": [[9.257, 3.746, 12.871], [8.256, 2.402, 12.928], [9.562, 9.841, 6.394], [10.231, 7.144, 11.154], [8.583, 8.67, 5.786], [-0.004, 2.998, 12.139], [2.234, 1.801, 11.909], [3.155, 3.699, 7.949], [9.185, 4.072, 5.689], [3.224, 5.39, 11.315], [2.512, 0.283, 9.714], [0.272, 9.828, 11.502], [7.613, 8.276, 9.616], [2.905, 9.26, 7.682], [3.433, 8.52, 10.432], [6.015, 3.66, 9.699], [2.488, 9.216, 9.277], [1.441, 1.63, 7.385], [7.373, 2.01, 5.869], [2.531, 6.176, 7.399], [7.741, 3.559, 6.32], [5.068, 5.57, 7.679], [2.299, 7.861, 5.458], [6.284, 1.317, 8.14], [3.264, 1.077, 10.862], [1.243, 2.964, 9.694], [9.033, 8.997, 9.71], [3.964, 2.392, 10.231], [6.976, 0.139, 12.278], [8.574, 0.166, 7.411], [5.796, 9.757, 11.515], [7.752, 3.458, 7.976], [3.522, 8.308, 12.073], [6.963, 2.536, 9.015], [5.094, 3.273, 10.941], [7.298, 1.688, 11.852], [7.122, 0.737, 6.884], [2.515, 6.272, 5.781], [0.587, 4.054, 7.404], [2.7, 8.999, 13.213], [5.907, 2.496, 12.089], [3.36, 5.668, 9.757], [2.121, 0.061, 5.481], [1.067, 1.28, 5.816], [8.813, 6.636, 11.789], [4.037, 5.784, 5.304], [10.129, 0.573, 5.481], [1.082, 8.469, 9.377], [3.575, 5.255, 8.233], [0.416, 9.106, 6.906], [4.527, 4.533, 11.736], [7.108, 8.424, 6.485], [9.506, 4.147, 14.388], [5.492, 5.781, 6.118], [1.964, 9.177, 6.356], [6.396, 9.266, 10.117], [5.183, 8.522, 12.378], [1.657, 3.068, 8.121], [7.347, 8.009, 8.044], [1.339, 3.041, 11.301], [7.658, 6.981, 10.616], [6.373, 9.893, 6.326], [3.286, 6.682, 12.237], [1.958, 4.494, 11.728], [10.424, 8.675, 10.512], [0.985, 2.749, 5.107], [1.237, 5.369, 5.233], [7.737, 1.854, 10.296], [6.233, 7.219, 5.852], [6.572, 4.59, 5.792], [0.334, 4.105, 5.804], [8.546, 7.301, 13.197], [3.564, 3.996, 17.158], [1.792, 8.571, 22.7], [0.029, 3.637, 24.515], [3.541, 7.457, 22.986], [5.287, 6.05, 22.501], [0.008, 1.936, 20.76], [3.55, 1.926, 20.781], [7.046, 0.83, 24.452], [5.26, 0.485, 20.314], [3.537, 3.641, 24.513], [0.036, 0.828, 24.458], [3.535, 2.206, 22.988], [8.568, 4.482, 18.838], [0.041, 7.454, 22.993], [8.784, 5.899, 20.318], [7.033, 3.64, 24.511], [7.052, 4.672, 20.842], [9.145, 7.144, 18.787], [1.799, 9.771, 18.791], [-0.159, 3.603, 17.016], [8.784, 4.79, 24.088], [8.631, 1.955, 18.855], [5.334, 5.907, 20.395], [1.78, 0.794, 22.503], [8.817, 0.516, 20.332], [1.776, 7.209, 18.872], [7.026, 3.255, 19.434], [1.783, 4.789, 24.088], [1.777, 0.691, 20.361], [5.285, 3.322, 22.693], [0.109, 8.553, 19.284], [3.534, 6.081, 24.454], [0.031, 2.204, 22.986], [3.548, 8.889, 24.515], [4.942, 5.48, 17.066], [0.033, 7.207, 20.906], [5.286, 4.791, 24.082], [7.041, 8.89, 24.513], [5.292, 8.574, 22.691], [3.455, 8.545, 19.254], [3.298, 4.688, 20.212], [8.784, 6.05, 22.507], [1.777, 5.951, 20.44], [9.186, 9.83, 18.647], [8.794, 10.042, 24.084], [8.795, 8.572, 22.7], [4.847, 6.929, 18.636], [3.482, 9.904, 20.744], [0.224, 4.746, 20.099], [0.046, 8.886, 24.52], [4.909, 9.746, 18.644], [3.661, 3.14, 18.983], [-0.177, 3.152, 18.897], [7.037, 2.206, 22.982], [5.294, 10.039, 24.083], [6.999, 7.157, 20.628], [4.286, 6.66, 15.74], [5.289, 0.797, 22.501], [7.032, 6.082, 24.46], [7.041, 7.457, 22.987], [3.538, 0.83, 24.456], [1.782, 3.318, 22.703], [8.79, 0.796, 22.496], [1.778, 6.046, 22.505], [0.091, 9.912, 20.764], [7.045, 9.965, 20.304], [3.585, 7.208, 20.876], [6.714, 4.806, 16.459], [0.035, 6.079, 24.465], [1.793, 10.039, 24.088], [7.029, 1.902, 20.905], [8.783, 3.324, 22.695], [6.178, 5.875, 13.632], [7.773, 1.941, 15.935], [1.606, 6.482, 14.664], [5.43, 4.447, 18.965], [1.782, 2.217, 18.838], [8.745, 4.96, 11.92], [4.505, 0.258, 11.488], [8.959, 5.356, 16.392], [5.37, 1.951, 18.853], [-0.388, 9.67, 13.96], [4.648, 9.421, 15.285], [7.147, 8.547, 18.53], [1.82, 2.621, 15.159]]}, "run_times": ["melt and quench of 2 cells with the learned potential PET-MAD, 64 runs (157 atoms): 2,016 to 4,639 s each on 4 vCPUs (AMD EPYC, Intel Xeon).", "r²SCAN relaxation, 127 runs (157 atoms): 111 to 1,214 s each on 16 vCPUs (AMD EPYC, Intel Xeon).", "HSE06 single point, 4 runs (157 atoms): 427 to 659 s each on 16 vCPUs (AMD EPYC)."]}